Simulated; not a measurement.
{"what": "the O 1s and Si 2p XPS lines at a defect", "defect": "a dangling bond on Si, backed by one Ge, one O and one Si", "passivant": "OH", "place": "0.6 Å into the Si₀.₅Ge₀.₅ from interface 1, the upper (001) face of Si₀.₅Ge₀.₅ under SiO₂", "stack": "HfO₂/SiO₂ on Si₀.₅Ge₀.₅(001)", "series": ["XPS lines: one dangling bond's passivants (at H102, a dangling bond on Si, backed by one Ge, one O and one Si) in a stack of HfO₂/SiO₂ on Si₀.₅Ge₀.₅(001), by the passivant", "XPS lines: OH, at the dangling bond that H102 leaves in a stack of HfO₂/SiO₂ on Si(001), and in stacks of the same bonding, by the channel's share of Ge"], "model": "The clean cell has 289 atoms and is 10.9 × 10.9 Å in the plane. It repeats 16 Å of Si₀.₅Ge₀.₅, 6 Å of amorphous SiO₂, 10 Å of amorphous HfO₂ and 6 Å of amorphous SiO₂, with no vacuum. The cell is a periodic stack of 16 Å of Si₀.₅Ge₀.₅(001), at Si's r²SCAN lattice in the plane, and 10 Å of amorphous HfO₂, of about 9.5 g/cm³, with 6 Å of amorphous SiO₂ between them on each side. The alloy is ordered, and its outermost plane on each face is all Si. The channel's two faces have 24 Si–O and 4 Si–H bonds, and 2 Si–Si between their own atoms. The film has just enough oxygen to close every shell. The learned potentials NEP89 and PET-MAD melted the film and cooled it over about 160 ps, with restraints that kept the faces' chosen bonds, the layers and a small dipole, and kept it from crystallising. It was chosen from several such quenches for a clean gap and a weak field in the channel, in r²SCAN, as HfO₂/SiO₂ on Si(001), whose elements were then changed. r²SCAN made and undid 12 defects in it, to let it settle, and relaxed its atoms and its period. A real interface has many local structures, and this is only one model.", "method": "XPS binding energies by ΔSCF in VASP 6.6.1, with plane waves to 420 eV and PAW potentials, in the screened hybrid HSE06, the meta-GGA r²SCAN and the GGA PBEsol, each self-consistent. A binding energy is the total energy with one core electron taken from one atom, less the ground state's, with the atoms held. The valence electrons relax about the hole. The hole is spherical and has no spin, and the other core electrons are frozen, so there are no multiplets, spin–orbit splittings, satellites or widths. The structures were relaxed beforehand in our DFT code's HSE06. The runs have the one k-point (¼, ¼, ¼). The electron leaves the cell, and the hole's periodic images are removed by this study's own solution of Komsa and Pasquarello's model, with the layers' calculated optical permittivities. That leaves a lone hole at its nearest interface, with the thick layer on each side going on for ever, and with any layer of under 8.5 Å between them as it is. No layer has free carriers. The defect has the lowest form that a search found near its site, from starts that were built by rule or proposed by learned potentials. It's named as it was built, and its bonds show what it became. Only a few of the added and near atoms have a hole. Most near ones were picked for a bond to an added atom or for the largest change of their potential in our DFT code, so they aren't typical. Each charge has the spin that a search for lower electronic states found in our DFT code, and keeps it with the hole. Of the charges that stayed at the defect, those given are up to three that HSE06 has lowest as the Fermi level crosses the gap of Si₀.₅Ge₀.₅, with the one at its top, and the neutral one of a bare O vacancy. None under −4 was tried, and those over +4 only for some impurities and added protons. The defect's own images are removed by that model too, with static permittivities, and its cell is lined up with the clean stack at the far atoms. The PAW files are Ge_d_GW, H, Hf_sv_GW, O and Si_GW. VASP's warning from BRMIX comes once, as a charged cell's run starts from neutral atoms' densities, and is harmless there. Where mixing didn't settle, a run went on by direct minimisation, and any error from FEXCP is that first try's.", "known_errors": "Against measurements, this study's HSE06 values (r²SCAN's at metals) were off on average by 0.32 eV (28.4%) in 55 shifts of atoms at interfaces or defects (with the right sign in 50 of the 51 of 0.3 eV or more), 0.33 eV (12.1%) in 16 shifts between layers (with the right sign in 16 of the 16 of 0.3 eV or more) and 0.42 eV (42% of a typical shift of 1 eV) in 38 lines counted from another element's or from a metal's Fermi level. Our marks are 25% with nine right signs in ten for each of the first two groups, and 0.5 eV for the third. By those, the first misses. Without GeO₂'s values, whose miss led us to change Ge's PAW file, the first group was 0.29 eV (26.6%) off, and the first misses. 49 more measured values have no calculated one. A measured peak's assignment to a bonding is itself often inferred, and some were measured on another shell, as Ga's and Ge's 3d. Of the shifts in the first two groups, O's 12 were 0.50 eV (32.1%) off; Si's 36 were 0.20 eV (10.8%) off. As a test of the frozen core, HSE06's shifts between gas molecules were set against all-electron ΔSCF in PySCF: O 1s was, on average over 15 shifts, 0.02 eV (1%) off; Si 2p was, on average over 5 shifts, 0.26 eV (12%) too large. In r²SCAN, a cell of twice the area moved six shifts in three clean stacks by up to 0.04 eV (4% of a shift of 1 eV), and a 4 × 4 mesh of k-points by up to 0.01. A shift between two layers includes this model's interface dipole. Its error can only be judged from the band offsets, which have the functional's own error too. In our DFT code's HSE06 its barrier for holes from amorphous HfO₂ into amorphous SiO₂, as a mean over its interfaces, is 0.54 eV (53%) under the median of 2 laboratories' measurements. Over this study's defects the size checks average 0.02, 0.03 and 0.07 eV at charges 0, ±1 and ±2 (about 9, 3 and 6% of the initial-state changes), though far-reaching forms have none. At ±3 and ±4, where few have one, the correction for the defect's images averages 0.4 eV (25%). No higher charge has one, so those are the least sure. ", "notes": ["No value is given where the far atoms' levels don't move as a lone hole would move them, so that its images can't be removed. That is so in HSE06 for O270 in the clean stack.", "A hole and its periodic images can pull an empty level under the filled ones, and the lowest state then has electrons in that level, which sudden photoemission need not put there. Where that happened or was likely, or the run didn't settle, the value is instead that of the state which direct minimisation reaches from the ground state's orbitals, with no empty bands, of which VASP warns. That is so in r²SCAN and PBEsol for O270 in the clean stack, O247 in the clean stack and O142 in the clean stack."], "conventions": "A shift is positive where the binding energy is higher, and counts from a layer's mean line in the clean stack: O 1s from that of the amorphous SiO₂ between interfaces 1 and 2 and Si 2p from that of the Si₀.₅Ge₀.₅. A mean line is that of the layer's regular inner atoms, with their mean initial state and the mean screening of up to three of them. A shift's initial-state part is that of the core's Kohn–Sham level in the ground state, and its final-state part is the rest, which comes from how the hole is screened. Each binding energy is calculated as a difference from the same line in a gas, and put on an absolute scale by the measured O 1s at 539.9 eV in H₂O (as given in Huang, J. Chem. Theory Comput., 20, 7990, 2024) and Si 2p at 107.3 eV in SiH₄ (as given in Ozaki, arXiv:1607.05544, 2016). A shift uses no measured value. The valence edge of Si₀.₅Ge₀.₅ is its bulk's, at the layer's middle in the clean stack, in each functional's own bands, and a crystal's includes spin–orbit coupling. Its distance from this cell's last filled level is our DFT code's, with r²SCAN's for PBEsol. A measurement from the Fermi level is higher by that level's height over the edge. An IAO charge is an atom's charge in our DFT code's intrinsic atomic orbitals, in HSE06, without the hole. Atoms keep their numbers in the clean stack. A depth counts from the plane that divides two layers, which an interface's own atoms can lie on either side of. Interface 1 is the upper (001) face of Si₀.₅Ge₀.₅ under SiO₂. Interface 2 is the first interface of SiO₂ with HfO₂. Interface 3 is the second interface of SiO₂ with HfO₂. Interface 4 is the lower (001) face of Si₀.₅Ge₀.₅ under SiO₂. Added atoms follow the last. A change is an atom's binding energy with the defect, less its own in the clean stack. Places in Å count from the defect's centre, with z across the layers.", "mean_lines_of_the_clean_stack": [{"line": "Si 2p", "layer": "Si₀.₅Ge₀.₅", "inner_atoms": 32, "of_which_a_hole_counts_in_the_mean": 1, "shift_eV": "the zero", "Si 2p binding energy from the valence edge of Si₀.₅Ge₀.₅, eV": {"HSE06": 99.69, "r²SCAN": 99.8, "PBEsol": 100.09}, "standard_deviation_of_their_initial_state_shifts_in_PBEsol_eV": 0.07, "slope_of_the_layer's_initial_state_shifts_along_z_in_PBEsol_eV_per_nm": 0.03, "part of the line that is screening by the other layers, in the continuum model, eV": 0.02}, {"line": "Si 2p", "layer": "amorphous SiO₂ between interfaces 1 and 2", "inner_atoms": 9, "of_which_a_hole_counts_in_the_mean": 3, "shift_eV": {"HSE06": 3.7, "r²SCAN": 3.79, "PBEsol": 3.4}, "Si 2p binding energy from the valence edge of Si₀.₅Ge₀.₅, eV": {"HSE06": 103.39, "r²SCAN": 103.59, "PBEsol": 103.49}, "standard_deviation_of_their_initial_state_shifts_in_PBEsol_eV": 0.22, "slope_of_the_layer's_initial_state_shifts_along_z_in_PBEsol_eV_per_nm": -0.36, "part of the line that is screening by the other layers, in the continuum model, eV": -0.56}, {"line": "O 1s", "layer": "amorphous SiO₂ between interfaces 1 and 2", "inner_atoms": 14, "of_which_a_hole_counts_in_the_mean": 3, "shift_eV": "the zero", "O 1s binding energy from the valence edge of Si₀.₅Ge₀.₅, eV": {"HSE06": 532.53, "r²SCAN": 532.81, "PBEsol": 532.93}, "standard_deviation_of_their_initial_state_shifts_in_PBEsol_eV": 0.16, "slope_of_the_layer's_initial_state_shifts_along_z_in_PBEsol_eV_per_nm": -0.36, "part of the line that is screening by the other layers, in the continuum model, eV": -0.55}, {"line": "O 1s", "layer": "amorphous HfO₂", "inner_atoms": 27, "of_which_a_hole_counts_in_the_mean": 2, "shift_eV": {"HSE06": -1.42, "r²SCAN": -1.46, "PBEsol": -1.39}, "O 1s binding energy from the valence edge of Si₀.₅Ge₀.₅, eV": {"HSE06": 531.11, "r²SCAN": 531.35, "PBEsol": 531.54}, "standard_deviation_of_their_initial_state_shifts_in_PBEsol_eV": 0.23, "slope_of_the_layer's_initial_state_shifts_along_z_in_PBEsol_eV_per_nm": 0.02, "part of the line that is screening by the other layers, in the continuum model, eV": 0.01}, {"line": "Si 2p", "layer": "amorphous SiO₂ between interfaces 3 and 4", "inner_atoms": 8, "of_which_a_hole_counts_in_the_mean": 3, "shift_eV": {"HSE06": 3.88, "r²SCAN": 3.96, "PBEsol": 3.54}, "Si 2p binding energy from the valence edge of Si₀.₅Ge₀.₅, eV": {"HSE06": 103.57, "r²SCAN": 103.76, "PBEsol": 103.63}, "standard_deviation_of_their_initial_state_shifts_in_PBEsol_eV": 0.54, "slope_of_the_layer's_initial_state_shifts_along_z_in_PBEsol_eV_per_nm": -0.12, "part of the line that is screening by the other layers, in the continuum model, eV": -0.57}, {"line": "O 1s", "layer": "amorphous SiO₂ between interfaces 3 and 4", "inner_atoms": 16, "of_which_a_hole_counts_in_the_mean": 3, "shift_eV": {"HSE06": -0.02, "r²SCAN": -0.03, "PBEsol": -0.04}, "O 1s binding energy from the valence edge of Si₀.₅Ge₀.₅, eV": {"HSE06": 532.51, "r²SCAN": 532.78, "PBEsol": 532.89}, "standard_deviation_of_their_initial_state_shifts_in_PBEsol_eV": 0.33, "slope_of_the_layer's_initial_state_shifts_along_z_in_PBEsol_eV_per_nm": -0.12, "part of the line that is screening by the other layers, in the continuum model, eV": -0.56}], "the_same_atoms_in_the_clean_stack": [{"atom": "Si91", "place": "0.7 Å into the Si₀.₅Ge₀.₅ from interface 1", "bonds_angstrom": {"H102": 1.477, "O97": 1.661, "Si88": 2.324, "Ge81": 2.34}, "iao_charge": 0.69, "Si 2p shift, eV": {"HSE06": 0.94, "r²SCAN": 0.99, "PBEsol": 0.84}, "parts_of_PBEsol's_shift_eV": {"initial_state": 0.19, "final_state": 0.65}}, {"atom": "O272", "place": "2.4 Å into the amorphous SiO₂ from interface 1", "bonds_angstrom": {"Si119": 1.639, "Si217": 1.644}, "bond_angles_degrees": [163], "iao_charge": -0.91, "O 1s shift, eV": {"HSE06": 0.08, "r²SCAN": 0.09, "PBEsol": 0.09}, "parts_of_PBEsol's_shift_eV": {"initial_state": 0.22, "final_state": -0.13}}], "with_the_defect": [{"charge": "0", "net_spin_moment_mu_B": 0, "Fermi levels at which our DFT code's HSE06 has it lowest of the charges that stayed at the defect, in eV over the valence edge of Si₀.₅Ge₀.₅ where that layer comes nearest, in a gap of 0.74 eV": [0.0, 0.74], "place": "0.2 Å into the amorphous SiO₂ from interface 1", "new_bonds_angstrom": {"Si91–O290": 1.64, "O290–H291": 0.96}, "atoms_with_a_hole": [{"atom": "O290", "which": "added", "place": "0.3 Å into the amorphous SiO₂ from interface 1", "bonds_angstrom": {"H291": 0.959, "Si91": 1.638}, "bond_angles_degrees": [118], "iao_charge": -0.82, "O 1s shift, eV": {"HSE06": -0.53, "r²SCAN": -0.51, "PBEsol": -0.56}, "parts_of_PBEsol's_shift_eV": {"initial_state": -0.14, "final_state": -0.42}}, {"atom": "Si91", "which": "bonded to the added O", "place": "0.8 Å into the Si₀.₅Ge₀.₅ from interface 1", "bonds_angstrom": {"O290": 1.638, "O97": 1.662, "Si88": 2.309, "Ge81": 2.334}, "iao_charge": 1.07, "Si 2p shift, eV": {"HSE06": 1.44, "r²SCAN": 1.49, "PBEsol": 1.3}, "parts_of_PBEsol's_shift_eV": {"initial_state": 0.54, "final_state": 0.76}, "change_eV": {"HSE06": 0.5, "r²SCAN": 0.5, "PBEsol": 0.46}, "parts_of_PBEsol's_change_eV": {"initial_state": 0.35, "final_state": 0.11}}, {"atom": "O272", "which": "2.8 Å from the defect's centre", "place": "2.4 Å into the amorphous SiO₂ from interface 1", "bonds_angstrom": {"Si119": 1.649, "Si217": 1.659}, "bond_angles_degrees": [160], "iao_charge": -0.91, "O 1s shift, eV": {"HSE06": 0.27, "r²SCAN": 0.28, "PBEsol": 0.27}, "parts_of_PBEsol's_shift_eV": {"initial_state": 0.47, "final_state": -0.2}, "change_eV": {"HSE06": 0.19, "r²SCAN": 0.19, "PBEsol": 0.19}, "parts_of_PBEsol's_change_eV": {"initial_state": 0.25, "final_state": -0.06}}], "near_atoms_angstrom": {"O290": [0.1, 0.45, 0.13], "H291": [0.63, 0.01, 0.8], "Si91": [-0.73, -0.47, -0.93], "O97": [-1.79, -1.56, -0.27], "O129": [-1.59, 0.18, 2.23], "O272": [0.38, -1.67, 2.19], "Ge81": [0.81, -1.67, -2.2], "Si88": [-1.97, 1.11, -2.07], "Si217": [-1.09, -1.23, 2.82], "O101": [2.33, -2.41, 0.53], "Si175": [-1.81, 1.78, 2.34], "O205": [-0.37, 2.53, 2.38], "O103": [1.79, 3.0, 0.84], "Si119": [1.88, -2.35, 2.08], "O107": [-2.67, 2.32, 1.06], "Si92": [2.52, 3.07, -0.65], "Si94": [-2.91, -2.71, -0.7], "Si275": [0.56, 3.65, 1.7], "O236": [3.12, -1.54, 2.77], "Ge73": [-0.59, -3.1, -3.5], "Si80": [-3.35, -0.26, -3.4]}, "PBEsol's initial-state changes of the near atoms' lines, with no hole, eV": {"Si91 2p": 0.35, "O97 1s": 0.04, "O129 1s": -0.05, "O272 1s": 0.25, "Ge81 2p": -0.05, "Si88 2p": -0.09, "Si217 2p": 0.06, "O101 1s": 0.1, "Si175 2p": -0.02, "O205 1s": -0.04, "O103 1s": -0.05, "Si119 2p": 0.11, "O107 1s": -0.02, "Si92 2p": -0.02, "Si94 2p": 0.05, "Si275 2p": -0.02, "O236 1s": 0.09, "Ge73 2p": -0.01, "Si80 2p": -0.03}}], "agreement_of_the_functionals_on_the_changes": {"margin": 0.1, "all methods": {"on_each_atom's_sign": {"agree": 2, "disagree": 0}, "on_each_pair's_order": {"agree": 1, "disagree": 0}}, "r²SCAN against HSE06": {"on_each_atom's_sign": {"agree": 2, "disagree": 0}, "on_each_pair's_order": {"agree": 1, "disagree": 0}, "mean_difference": 0.0, "mean_absolute_difference_as_percent_of_the_mean_size": 0.0, "mean_absolute_difference_in_changes_between_atoms_as_percent_of_their_mean_size": 0.0}, "PBEsol against HSE06": {"on_each_atom's_sign": {"agree": 2, "disagree": 0}, "on_each_pair's_order": {"agree": 1, "disagree": 0}, "mean_difference": -0.02, "mean_absolute_difference_as_percent_of_the_mean_size": 5.8, "mean_absolute_difference_in_changes_between_atoms_as_percent_of_their_mean_size": 12.9}}, "median minutes for one hole on 32 CPUs, with each functional starting from the last one's orbitals": {"PBEsol": 15.4, "r²SCAN": 11.3, "HSE06": 89.7}, "run_times": ["single points of the ground state in VASP, in PBEsol, then r²SCAN, then HSE06, 2 runs (289 to 290 atoms): 10,082 to 10,324 s each on 32 vCPUs (AMD EPYC, Intel Xeon).", "single points with a core hole in VASP, in PBEsol, then r²SCAN, then HSE06, 20 runs (289 to 290 atoms): 4,735 to 29,966 s each on 32 vCPUs (AMD EPYC, Intel Xeon).", "single points with a core hole and no empty bands in VASP, from PBEsol's ground state, in PBEsol, then r²SCAN, 3 runs (289 atoms): 1,320 to 2,032 s each on 32 vCPUs (AMD EPYC)."]}